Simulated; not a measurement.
{"formula": "ScPtSi3", "space_group": "P2/m", "property": "plasma frequency and Fermi velocity", "method": {"name": "r²SCAN", "program": "The DFT code and BoltzTraP2 26.3.1", "known_error": "In our tests on 28 metals, its plasma frequencies missed the measured ones by 13% in the median and were mostly too high, most of all in the magnets Fe and FeSn, at 1.7 and 2.6 times the measured."}, "notes": ["BoltzTraP2 interpolated the bands from 2522 irreducible k-points. The sums over the Fermi surface are at 300 K, without spin–orbit coupling. The plasma frequency is Drude's, unscreened. All electrons are taken to have one mean free path λ, which isn't calculated. Correlations that make electrons heavier are left out."], "structure": {"cell": {"a": 4.077, "b": 3.89, "c": 10.814, "beta": 100.69}, "sites": [["Sc", "2m", 0.1749, 0, 0.345], ["Pt", "2n", 0.3581, 0.5, 0.772], ["Si", "2m", 0.4633, 0, 0.1052], ["Si", "2n", 0.0682, 0.5, 0.1106], ["Si", "2n", 0.2772, 0.5, 0.5543]], "relaxed_in": "r²SCAN", "starting_structure": "a calculated one from the Alexandria database"}, "values": {"plasma_frequency_eV": 3.76, "rms_fermi_velocity_1e5_m_per_s": 6.1, "resistivity_times_mean_free_path_1e-16_ohm_m2": 22.9, "lowest_plasma_frequency_eV": 2.25, "highest_plasma_frequency_eV": 4.69, "resistivity_times_mean_free_path_along_best_axis_1e-16_ohm_m2": 15.2, "resistivity_times_mean_free_path_along_worst_axis_1e-16_ohm_m2": 56.8}, "ground_state": {"method": "r²SCAN", "program": "dft", "energy_above_hull_meV_per_atom": 67, "magnetic_order": "none"}, "notes_on_the_results": {"notes": ["The plasma frequency is 4.69 eV along b, 3.92 at 4° from the normal to the bc plane and 2.25 at 4° from c, with a root mean square of 3.76. On their own k-mesh, these sums have 0.25 states per eV and atom at the Fermi level.", "The resistivity times λ is 15.2 × 10⁻¹⁶ Ω m² along b, 20.9 at 3° from the normal to the bc plane and 56.8 at 3° from c, with a harmonic mean of 22.9."]}, "run_times": {"this_property": ["r²SCAN single point with band energies, 8 runs (10 atoms, 280 k-points): from 5 s (bands at 144 k-points) to 27 s (bands at 1,261 k-points) on 16 vCPUs, summing to 1.8 min.", "BoltzTraP2, band interpolation and Boltzmann transport, 4 runs (10 atoms, 5 bands): from 4 s (144 irreducible k-points) to 38 s (2,522 irreducible k-points) on 4 vCPUs (AMD EPYC), summing to 54 s.", "Together these used 33 vCPU-minutes."]}}